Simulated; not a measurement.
{"subject": "3C-SiC with Te on 3.7% of the C sites (1.8×10²¹ cm⁻³)", "series": ["Dopants on 3.7% of the C sites of 3C-SiC (1.8×10²¹ cm⁻³)", "Te on C in 3C-SiC"], "host": {"name": "3C-SiC", "space_group": "F-43m", "conventional_vectors_ang": {"a": [4.357, 0.0, 0.0], "b": [0.0, 0.0, 4.357], "c": [0.0, -4.357, 0.0]}, "about": "Its lattice was relaxed beforehand in our DFT code, with r²SCAN.", "conduction_edge_at": "X", "valence_edge_at": "Γ"}, "cell": {"about": "One neutral dopant in a periodic cell with the undoped lattice, so the dopants form an ordered array, all of them substitutional, with no pairs, clusters or compensating defects. It doesn't show whether so much can be dissolved, or how much of it would be active in a real sample. In particular, one neutral dopant can't form a negative DX centre by taking another's electron.", "formula": "Si27C26Te", "nearest_dopants_apart_ang": 9.2, "vectors_ang": [[0.0, 6.535, 6.535], [6.535, 0.0, 6.535], [6.535, 6.535, 0.0]]}, "structure": {"method": "r²SCAN in VASP 6.6.1 (our patched build), on a k-mesh of 3×3×3, through Γ, with our own optimiser. PBEsol first relaxed 6 starts with no symmetry in a cell of 64 atoms: the dopant on its site, with its neighbours moved out or in, with a bond broken in either of two ways, and shaken. r²SCAN then relaxed the lowest few there, each with the symmetry that it nearly had, and the best once more with no symmetry and a bond stretched. The lowest, and up to three others that might be lower at this concentration, were then relaxed in this cell. A form with less symmetry is taken only if it's lower by about 0.03 eV. In r²SCAN, a dopant whose valence differs from the replaced atom's began with a moment, and unless one is given lost it, or was lower without it. A hybrid's own relaxation, which wasn't run, might trap a carrier that this leaves free.", "known_error": "The search can miss a lower form for a dopant with two or more spare electrons. ", "site": "C site, beside 4 Si", "point_group": "-43m", "keeps_the_site's_symmetry": true, "dopant's_move_ang": 0.0, "bonds_ang": ["Si 2.338", "Si 2.338", "Si 2.338", "Si 2.338"], "the_replaced_atom's_bonds_ang": ["Si 1.887", "Si 1.887", "Si 1.887", "Si 1.887"], "atoms_near_the_dopant_ang": ["Te 0.000 0.000 0.000", "Si -1.350 1.350 1.350", "Si -1.350 -1.350 -1.350", "Si 1.350 1.350 -1.350", "Si 1.350 -1.350 1.350", "C 2.215 2.215 0.016", "C -2.215 -2.215 0.016", "C 2.215 0.016 2.215", "C -0.016 -2.215 2.215", "C -2.215 0.016 -2.215", "C -0.016 2.215 -2.215", "C 0.016 2.215 2.215", "C -2.215 -0.016 2.215", "C -2.215 2.215 -0.016", "C 0.016 -2.215 -2.215", "C 2.215 -0.016 -2.215", "C 2.215 -2.215 -0.016", "Si 1.091 3.281 1.091", "Si -3.281 -1.091 1.091", "Si 1.091 1.091 3.281", "Si -1.091 -1.091 3.281", "Si -3.281 1.091 -1.091", "Si -1.091 3.281 -1.091", "Si 1.091 -1.091 -3.281", "Si 1.091 -3.281 -1.091", "Si 3.281 -1.091 -1.091", "Si 3.281 1.091 1.091", "Si -1.091 -3.281 1.091", "Si -1.091 1.091 -3.281"]}, "lattice_strain": {"method": "r²SCAN in VASP 6.6.1 (our patched build): the doped cell's stress, less the undoped cell's and corrected for the plane waves' cutoff and the forces left on its atoms, over the host's stiffness. This is the strain that would free the cell, to first order, averaged over the dopant's orientations. It includes the free carriers' own effect. The bands below are at the undoped lattice, and the gap's further change is the undoped host's under this strain, in r²SCAN.", "known_error": "Against measured lattices, for 17 dopants in Si, Ge, diamond, GaAs, GaSb and two oxides, the median error in the strain over the dopants' density was 0.25 Å³, or 9%, with every sign right, which passed our check. In those oxides, Nb's in SrTiO₃ was 1% too large, and Sn's in In₂O₃ 37% too small. It has no layered host.", "mean_linear_strain_percent": 1.258, "linear_strain_over_the_dopants'_density_ang3": 7.02, "gap's_further_change_eV": 0.024}, "bands": {"method": "Each method is a self-consistent run in VASP 6.6.1 (our patched build) on the structure above, with a Gaussian smearing of 0.08 eV and no spin–orbit coupling. Our own script unfolds its orbitals by projecting them on the host's Bloch states. A doped cell's band edge is where most of the weight of the host's edge state has gone, so the dopant's own states may lie in the gap beyond it. Where the dopant splits degenerate states, an edge or valley is the mean of those that fold onto one k-point of the cell. Changes are from the same cell with no dopant, and an edge's own shift is against the mean potential at the cores of the host's atoms beyond the dopant's neighbours. A share on an atom is that of the weight within all the atoms' spheres. Carriers count as free where over half of their orbital (or 35%, if that gives a whole number of them) lies on the host's few states nearest the edge, or nearly all on its nearest dozen, and the edge itself holds some. Two filled orbitals that share one such state evenly count as one. The plane waves reach 430 eV, with the PAW files C_GW, Si_GW and Te_GW. The undoped host's Fermi surface for that many carriers comes from fine k-meshes of its primitive cell, in the same method, at 0 K, and gives the rigid bands' values. The unfolded band's shift and slope at 2 pairs of k-points then give the values with the dopant, and those with the same carriers in a uniform background in its place. Those points lie away from the array's Bragg planes, on HSE06's surface for the nearest of 0.5, 1, 2 or 3 carriers in the cell. An ordered array also slows an orbital just by mixing in the host's states that it folds nearby, as a random alloy wouldn't. So the slope is divided by that which the same mixture of up to 14 of the nearest would have in the rigid bands. The Fermi level and the edges keep the array's repulsion between those states, except among nearly level ones, whose mean is taken. The optical mass is ne²/ε₀ωp², with ωp unscreened, so a measured plasma edge lies lower by about √ε∞. It has no enhancement by phonons. None of these functionals has the carriers' dynamical screening, which narrows a real doped crystal's gap, and only the hybrid has part of their exchange. The array folds host states near the conduction edge onto each other, and the dopant's self-consistent potential mixes them. The scattering potential is the root-mean-square matrix element between those that first become nearly level, about 0.89 eV from the edge and 0.96 Å⁻¹ apart, times the cell's volume. Where a second band is nearly level at the same wavevector, the mean includes the element with it too, which may be zero by symmetry. In the Born approximation the rate of scattering between them goes as its square. It isn't a mobility, and says nothing of scattering between other states. It's left out where the dopant mixes them strongly with further levels. Levels are from the doped cell's valence edge, and their ranges are over the k-points that were run. The dopant's own are the states with over a quarter of their weight on it, within the energies that were looked at.", "known_error": "The masses missed our check against measured plasma energies: for 10 pairs of host and dopant, HSE06's median error was 32%, and the meta-GGAs' 19 to 34%. In HSE06, Mo in In₂O₃ got no mass, and counts as a miss. P in Ge was within 1%, Sn in In₂O₃ about 10% too light, C in GaAs 45% too heavy, and Nb in SrTiO₃ 65% too light. Two labs' masses for Al in ZnO themselves differ by a factor of 1.8. The rise of the absorption edge, or of the Fermi level over the valence edge, missed our check: for 10 donors in oxides and GaN, HSE06's was always above the measured one, by a median of 0.24 eV, or 82%, and the meta-GGAs' by 0.23 to 0.29 eV. It had the right order in 39 of the 41 pairs of one lab's samples that differ by over 0.05 eV. The gap's narrowing by carriers missed our check: for Si in β-Ga₂O₃ and Zn in GaAs, HSE06 gave only about 12% of that inferred from measurements, and the meta-GGAs about 5%. Which of a dopant's carriers are bound, and its own levels, weren't checked against measurements, and one dopant in a cell can't be a mixture of charge states. Mo on 6.25% of In₂O₃'s In sites has no free electrons here in HSE06, though measured Mo-doped films have 2 to 5×10²⁰ cm⁻³. In our tests on F in ZnO and Al in Si, a cutoff of 620 eV with finer grids moved the meta-GGAs' change of gap, Fermi level and mass by at most 1%. For Al in 54 atoms of Si, a finer k-mesh moved HSE06's by 3%, 1% and under 1%. The array's shape matters. For 147 dopants in two shapes of cell, scaled to one concentration, r²SCAN's change of gap differed by a median of 0.012 eV (28% of it), and for one in ten by over 0.04 eV, or more than its own size. Between two shapes of cell, for 120 donors and acceptors in r²SCAN, the dopant's effect on the Fermi level differed by a median of 0.006 eV (2% of its depth), and for one in ten by over 0.04 eV (9%). Its effect on the mass differed by under 4% of the mass for nine in ten.", "HSE06, a screened hybrid": {"k_mesh": "2×2×2, through Γ", "spin": "It was run without spin.", "outcome": "Each dopant gives 2 free electrons to the host's conduction band, or 3.6×10²¹ cm⁻³.", "undoped_gap_eV": 2.224, "gap_change_eV": -0.661, "conduction_edge": {"shift_eV": -0.438, "weight_kept_percent": 92, "on_the_dopant_percent": 4.9}, "valence_edge": {"shift_eV": 0.223, "weight_kept_percent": 67, "on_the_dopant_percent": 24.0, "split_between": [{"shift_eV": -0.472, "weight_percent": 29}, {"shift_eV": 0.223, "weight_percent": 67}]}, "free_electrons": {"undoped_in_a_uniform_background": {"gap_change_eV": -0.12, "fermi_level_above_the_conduction_edge_eV": 1.115, "optical_mass_in_electron_masses": 0.401, "unscreened_plasma_energy_eV": 3.51}, "undoped_with_rigid_bands": {"fermi_level_above_the_conduction_edge_eV": 1.082, "optical_mass_in_electron_masses": 0.412, "unscreened_plasma_energy_eV": 3.46, "states_at_the_fermi_level_per_eV_cm3": 5.9e+21}}, "scattering_potential_for_electrons_eV_ang3": 150.0, "dopant's_own_levels": [{"shell": "p", "lies": "in the valence band", "mean_eV": -0.24, "range_eV": [-0.24, -0.24], "filled_percent": 100, "on_the_dopant_percent": 26}], "energies_looked_at_eV": [-1.2, 5.1], "notes": ["We couldn't follow the unfolded band at the sampled k-points, where the dopant mixes strongly with it or another band crosses it, so it's given no Fermi level or mass."]}, "r²SCAN, a meta-GGA": {"k_mesh": "6×6×6, through Γ", "spin": "It was run without spin.", "outcome": "Its electrons just fill the first of the bands into which the ordered array parts the host's conduction band. So the edge holds them, but at the k-points that were run that band overlaps the next little or not at all, and they're given no Fermi level or mass. They might be free in a random alloy.", "undoped_gap_eV": 1.72, "gap_change_eV": -0.543, "conduction_edge": {"shift_eV": -0.357, "weight_kept_percent": 91, "on_the_dopant_percent": 4.8}, "valence_edge": {"shift_eV": 0.187, "weight_kept_percent": 70, "on_the_dopant_percent": 22.0, "split_between": [{"shift_eV": -0.46, "weight_percent": 26}, {"shift_eV": 0.187, "weight_percent": 70}]}, "gap_between_the_cell's_filled_and_empty_bands_at_the_k_points_run_eV": 0.0, "scattering_potential_for_electrons_eV_ang3": 140.0}, "TASK, a meta-GGA made for band gaps": {"k_mesh": "6×6×6, through Γ", "spin": "It was run without spin.", "outcome": "Its electrons just fill the first of the bands into which the ordered array parts the host's conduction band. So the edge holds them, but at the k-points that were run that band overlaps the next little or not at all, and they're given no Fermi level or mass. They might be free in a random alloy.", "undoped_gap_eV": 1.99, "gap_change_eV": -0.649, "conduction_edge": {"shift_eV": -0.447, "weight_kept_percent": 91, "on_the_dopant_percent": 4.8}, "valence_edge": {"shift_eV": 0.202, "weight_kept_percent": 70, "on_the_dopant_percent": 22.0, "split_between": [{"shift_eV": -0.477, "weight_percent": 26}, {"shift_eV": 0.202, "weight_percent": 70}]}, "gap_between_the_cell's_filled_and_empty_bands_at_the_k_points_run_eV": 0.0, "scattering_potential_for_electrons_eV_ang3": 160.0}, "LAK, a meta-GGA made for gaps and bonding": {"k_mesh": "6×6×6, through Γ", "spin": "It was run without spin.", "outcome": "Its electrons just fill the first of the bands into which the ordered array parts the host's conduction band. So the edge holds them, but at the k-points that were run that band overlaps the next little or not at all, and they're given no Fermi level or mass. They might be free in a random alloy.", "undoped_gap_eV": 2.132, "gap_change_eV": -0.715, "conduction_edge": {"shift_eV": -0.491, "weight_kept_percent": 89, "on_the_dopant_percent": 4.9, "split_between": [{"shift_eV": -0.491, "weight_percent": 89}, {"shift_eV": 2.037, "weight_percent": 8}]}, "valence_edge": {"shift_eV": 0.224, "weight_kept_percent": 68, "on_the_dopant_percent": 22.0, "split_between": [{"shift_eV": -0.453, "weight_percent": 29}, {"shift_eV": 0.224, "weight_percent": 68}]}, "gap_between_the_cell's_filled_and_empty_bands_at_the_k_points_run_eV": 0.0, "scattering_potential_for_electrons_eV_ang3": 170.0}, "agreement": "At the undoped lattice the gap narrows in HSE06, r²SCAN, TASK and LAK."}, "run_times": ["PBEsol relaxation of a doped cell in VASP, 6 runs (64 atoms): 130 to 311 s each on 8 vCPUs (AMD EPYC, Intel Xeon).", "r²SCAN relaxation of a doped cell in VASP, 3 runs (64 atoms): 576 to 1,769 s each on 16 vCPUs (AMD EPYC).", "r²SCAN relaxation of a doped cell in VASP (54 atoms): 449 s on 8 vCPUs (Intel Xeon).", "r²SCAN bands of the doped cell in VASP (54 atoms): 388 s on 16 vCPUs (AMD EPYC).", "r²SCAN stress of the doped cell in VASP (54 atoms): 807 s on 16 vCPUs (Intel Xeon).", "r²SCAN stress of the undoped cell in VASP (54 atoms): 946 s on 16 vCPUs (AMD EPYC).", "r²SCAN bands of the undoped cell in VASP (54 atoms): 530 s on 16 vCPUs (Intel Xeon).", "r²SCAN bands of the undoped cell with carriers in a uniform background in VASP (54 atoms): 507 s on 16 vCPUs (AMD EPYC).", "TASK bands of the doped cell in VASP (54 atoms): 384 s on 16 vCPUs (Intel Xeon).", "TASK bands of the undoped cell in VASP (54 atoms): 515 s on 16 vCPUs (Intel Xeon).", "TASK bands of the undoped cell with carriers in a uniform background in VASP (54 atoms): 379 s on 16 vCPUs (Intel Xeon).", "LAK bands of the doped cell in VASP (54 atoms): 521 s on 16 vCPUs (AMD EPYC).", "LAK bands of the undoped cell in VASP (54 atoms): 388 s on 16 vCPUs (Intel Xeon).", "LAK bands of the undoped cell with carriers in a uniform background in VASP (54 atoms): 407 s on 16 vCPUs (AMD EPYC).", "HSE06 bands of the doped cell in VASP (54 atoms): 845 s on 32 vCPUs (Intel Xeon).", "HSE06 bands of the undoped cell in VASP (54 atoms): 805 s on 32 vCPUs (AMD EPYC).", "HSE06 bands of the undoped cell with carriers in a uniform background in VASP (54 atoms): 806 s on 32 vCPUs (AMD EPYC)."]}